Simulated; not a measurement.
{"formula": "Fe3O4", "space_group": "Fd-3m", "property": "the optical frequencies, with the atoms that move in each", "method": {"name": "lattice dynamics at Γ, starting from the crystal as relaxed in HSE06", "program": "Our DFT code for the ground state", "in_general": "The harmonic frequencies at the zone centre of the primitive cell are calculated in the ground state's own method and magnetic order, for a metal or an insulator. They leave out the longitudinal shift, anharmonicity and the rest of the zone, so they can't show that a crystal is stable. Against 15 or more crystals' measurements, r²SCAN's and HSE06's highest frequency was typically 2 or 3% off, more if soft. Our DFT code gives the force constants, or VASP the forces on displaced atoms, from which our own scripts take them. The scripts impose the crystal's symmetry and the acoustic sum rule, and find the modes."}, "values": {"lowest_optical_vibration_at_Γ_in_cm⁻¹": null, "highest_vibration_at_Γ_without_the_longitudinal_shift_in_cm⁻¹": null}, "structure": {"origin_choice": 2, "cell": {"a": 8.414}, "sites": [["Fe", "8a", 0.125, 0.125, 0.125], ["Fe", "16d", 0.5, 0.5, 0.5], ["O", "32e", 0.2545, 0.2545, 0.2545]], "relaxed_in": "HSE06", "starting_structure": "a measured one from the Crystallography Open Database"}, "notes_on_the_results": {"notes": ["Optical vibrations: no result. Its electrons found their state only from a start with a U, so the response's own runs could settle in another."]}}